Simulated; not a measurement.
{"formula": "RbKMg2H6", "space_group": "P4/mmm", "property": "relaxed structure and formation energy", "method": {"name": "r²SCAN", "program": "dft", "known_error": "On compounds other than oxides and halides in our tests, it missed measured formation enthalpies by 0.06 eV per atom and volumes by 1.6% on average. Its competing phases and elements may have used any of our builds. Put on one zero, their energies agreed within 0.13 meV per atom in nine of ten, but about one magnetic run in fifty ended in another state."}, "notes": ["A learned potential took the relaxation's first steps, and DFT finished it. No distortion of lower symmetry was looked for, except any that an order of spins or orbitals brings, so the crystal may be unstable against one.", "The hull is built from a list of measured and predicted phases of these elements, in the same method. Most of those were relaxed by a learned potential and then loosely by DFT, which in a few left the potential's cell as it was.", "The formation energy leaves out zero-point energy, which matters with so much hydrogen.", "A label such as H1 counts that element's sites, in the structure's order.", "The formation energy is relative to bcc Rb, bcc K, hcp Mg and H₂ molecules.", "Our list of phases has no other structure of this formula, so none was compared.", "The gap in r²SCAN is typically 20 to 30% too narrow, by our tests."], "structure": {"cell": {"a": 4.046, "c": 8.093}, "sites": [["Rb", "1a", 0, 0, 0], ["K", "1b", 0, 0, 0.5], ["Mg", "2h", 0.5, 0.5, 0.2551], ["H", "1c", 0.5, 0.5, 0], ["H", "1d", 0.5, 0.5, 0.5], ["H", "4i", 0, 0.5, 0.2564]], "relaxed_in": "r²SCAN", "before_relaxation": {"source": "a calculated one, made by putting other elements into a structure from the Materials Project or the Crystallography Open Database and relaxing it with the learned potential PET-OMat", "space_group": "P4/mmm", "cell": {"a": 4.068, "c": 8.14}, "sites": [["Rb", "1a", 0, 0, 0], ["K", "1b", 0, 0, 0.5], ["Mg", "2h", 0.5, 0.5, 0.2545], ["H", "1c", 0.5, 0.5, 0], ["H", "1d", 0.5, 0.5, 0.5], ["H", "4i", 0, 0.5, 0.2554]]}}, "values": {"formation_energy_eV_per_atom": -0.343, "energy_above_hull_meV_per_atom": 5, "cohesive_energy_eV_per_atom": 2.25, "band_gap_eV": 3.03, "gap_is_direct": false, "least_direct_gap_eV": 4.37, "density_g_per_cm3": 2.25, "volume_Å3_per_atom": 13.25, "magnetic_order": "none", "dimensions_of_bonding": 3, "is_polar": false, "nearest_neighbours_Å": {"Mg–H": 1.98, "K–H": 2.82, "Rb–H": 2.86}, "neighbours": {"Rb": "12 H (4 at 2.86 and 8 at 2.90 Å) [RbH₁₂ cuboctahedron]", "K": "12 H (8 at 2.82 and 4 at 2.86 Å) [KH₁₂ cuboctahedron]", "Mg": "6 H (1 at 1.98, 4 at 2.02 and 1 at 2.06 Å) [MgH₆ octahedron]", "H1": "2 Mg at 2.06 Å (180° apart) and 4 Rb at 2.86 Å", "H2": "2 Mg at 1.98 Å (180° apart) and 4 K at 2.86 Å", "H3": "2 Mg at 2.02 Å (179° apart), 2 K at 2.82 Å and 2 Rb at 2.90 Å"}, "shortest_distances_of_other_pairs_Å": {"K–Mg": 3.48, "Rb–Mg": 3.53, "Mg–Mg": 3.96}, "lowest_mixture_of_other_formulas": [{"formula": "KMgH3", "space_group": "Pm-3m", "share_of_atoms": 0.5, "formation_energy_eV_per_atom": -0.359, "structure_is_from": "the Materials Project"}, {"formula": "RbMgH3", "space_group": "P6_3/mmc", "share_of_atoms": 0.5, "formation_energy_eV_per_atom": -0.337, "structure_is_from": "the Materials Project"}], "energy_above_that_mixture_meV_per_atom": 5}, "notes_on_the_results": {"notes": ["Through its 6 H, Mg shares corners with 6 Mg (Mg–H–Mg 179 to 180°). That count leaves out Rb and K.", "No moments survive from a start with parallel spins.", "The band gap is indirect, from Γ to M. The least direct gap lies at X."]}, "run_times": {"relaxation_and_ground_state": ["r²SCAN single point, 2 runs (10 atoms): 6 s (64 k-points, spin-polarised) and 6 s (294 k-points) on 4 vCPUs (Intel Xeon).", "r²SCAN relaxation (10 atoms, 64 k-points, 5 steps): 10 s on 4 vCPUs (Intel Xeon).", "r²SCAN single point with band energies, 2 runs (10 atoms, 64 k-points): 5 s (bands at 10 k-points) and 7 s (bands at 64 k-points) on 4 vCPUs (Intel Xeon).", "Together these used 2.3 vCPU-minutes."]}}